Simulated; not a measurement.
{"formula": "AgSbTeO6", "space_group": "P-31c", "property": "phonon spectrum", "method": {"name": "harmonic phonons by finite displacements in r²SCAN", "program": "The DFT code for the forces and phonopy 4.13 for the interpolation, with our own scripts for the force constants and sums", "known_error": "In our tests of r²SCAN on insulators without moments, the highest optical frequency at Γ, without any longitudinal shift, was typically 1.3% from the measured one (91 crystals) and the entropy at 298 K 1.2% (62), with nine in ten within about 6 and 4%, but one soft polar mode was 30% too low."}, "notes": ["The force constants are from frozen waves at 4 distinct wavevectors, on a superlattice that is at least 10 Å across.", "The LO–TO splitting is from Born charges and ε∞ found by perturbation theory with r²SCAN.", "The optical frequencies at Γ are without the shift of the longitudinal modes.", "The sums over the modes are given whether or not the crystal survives to each temperature, and leave out anharmonicity and thermal expansion.", "An instability between the calculated wavevectors could be missed, as could a weak one to a uniform strain.", "The Debye temperature is that of a Debye spectrum with the same mean frequency, and can lie far from the usual one, which rests on the sound waves.", "The dispersion's lines are in the reciprocal axes of the conventional cell, and run from Γ up to the wave that doubles the primitive cell. A point with * is interpolated, which is least sure for the lowest branches, and can make a real mode imaginary. At ζ = 0 the longitudinal modes have their shift for that direction.", "The values leave out spin–orbit coupling.", "The remaining notes are on the crystal's structure and ground state.", "r²SCAN puts Cu's and Ag's filled d levels too high, so such a compound's gap is typically 0.8 to 1.5 eV too narrow, and can close."], "structure": {"cell": {"a": 5.25, "c": 10.4}, "sites": [["Ag", "2b", 0, 0, 0], ["Sb", "2c", "1/3", "2/3", 0.25], ["Te", "2d", "2/3", "1/3", 0.25], ["O", "12i", 0.0082, 0.3812, 0.6455]], "relaxed_in": "r²SCAN", "starting_structure": "a calculated one from the Alexandria database"}, "values": {"has_imaginary_modes": false, "highest_frequency_cm-1": 684, "optical_frequencies_at_gamma_cm-1": [32, 32, 67, 67, 74, 79, 79, 91, 102, 137, 144, 202, 202, 213, 213, 257, 264, 290, 297, 304, 304, 310, 310, 326, 326, 330, 330, 501, 501, 502, 502, 534, 534, 535, 535, 559, 559, 567, 567, 591, 599, 614, 633, 637, 656, 656, 660, 660, 664, 667, 672], "highest_longitudinal_frequency_at_gamma_cm-1": 678, "frequencies_at_zone_boundary_cm-1": {"A": [21, 21, 21, 21, 49, 49, 74, 74, 74, 74, 108, 108, 140, 140, 207, 207, 207, 207, 260, 260, 294, 294, 307, 307, 307, 307, 328, 328, 328, 328, 502, 502, 502, 502, 534, 534, 534, 534, 563, 563, 563, 563, 601, 601, 635, 635, 658, 658, 658, 658, 665, 665, 669, 669], "M": [48, 60, 62, 67, 69, 70, 82, 83, 85, 107, 108, 112, 199, 202, 202, 209, 218, 218, 244, 250, 254, 254, 264, 264, 278, 284, 346, 351, 367, 373, 506, 506, 514, 517, 544, 547, 563, 567, 570, 578, 580, 585, 605, 614, 631, 638, 639, 645, 650, 658, 663, 664, 673, 684], "L": [56, 56, 63, 63, 66, 66, 82, 82, 101, 101, 108, 108, 200, 200, 205, 205, 218, 218, 247, 247, 255, 255, 264, 264, 281, 281, 348, 348, 370, 370, 506, 506, 516, 516, 545, 545, 564, 564, 578, 578, 584, 584, 604, 604, 638, 638, 643, 643, 654, 654, 663, 663, 678, 678]}, "dispersion_cm-1": {"(ζ, 0, 0)": {"ζ = 0": [0, 0, 0, 32, 32, 67, 67, 75, 79, 85, 91, 102, 137, 144, 202, 202, 213, 213, 257, 264, 290, 297, 304, 310, 310, 320, 326, 330, 330, 350, 501, 501, 502, 505, 533, 535, 535, 559, 559, 562, 567, 591, 599, 615, 633, 637, 656, 656, 656, 660, 664, 667, 672, 678], "ζ = 1/4*": [33, 42, 46, 61, 67, 72, 73, 82, 85, 86, 122, 130, 133, 136, 202, 209, 210, 219, 253, 260, 269, 281, 291, 295, 295, 298, 337, 341, 358, 360, 505, 505, 510, 514, 537, 540, 556, 561, 564, 570, 582, 594, 596, 608, 633, 637, 641, 651, 653, 660, 664, 667, 672, 681], "ζ = 1/2": [48, 60, 62, 67, 69, 70, 82, 83, 85, 107, 108, 112, 199, 202, 202, 209, 218, 218, 244, 250, 254, 254, 264, 264, 278, 284, 346, 351, 367, 373, 506, 506, 514, 517, 544, 547, 563, 567, 570, 578, 580, 585, 605, 614, 631, 638, 639, 645, 650, 658, 663, 664, 673, 684]}, "(ζ, ζ, 0)": {"ζ = 0": [0, 0, 0, 32, 32, 67, 67, 75, 79, 85, 91, 102, 137, 144, 202, 202, 213, 213, 257, 264, 290, 297, 304, 310, 310, 320, 326, 330, 330, 350, 501, 501, 502, 505, 533, 535, 535, 559, 559, 562, 567, 591, 599, 615, 633, 637, 656, 656, 656, 660, 664, 667, 672, 678], "ζ = 1/3*": [60, 60, 64, 64, 83, 84, 95, 95, 106, 106, 121, 123, 192, 192, 197, 200, 200, 207, 237, 237, 249, 249, 291, 291, 294, 298, 313, 313, 378, 385, 492, 494, 532, 532, 547, 549, 561, 561, 577, 577, 581, 597, 605, 605, 639, 639, 642, 642, 655, 655, 665, 666, 672, 672], "ζ = 1/2": [48, 60, 62, 67, 69, 70, 82, 83, 85, 107, 108, 112, 199, 202, 202, 209, 218, 218, 244, 250, 254, 254, 264, 264, 278, 284, 346, 351, 367, 373, 506, 506, 514, 517, 544, 547, 563, 567, 570, 578, 580, 585, 605, 614, 631, 638, 639, 645, 650, 658, 663, 664, 673, 684]}, "(0, 0, ζ)": {"ζ = 0": [0, 0, 0, 32, 32, 67, 67, 75, 79, 79, 102, 110, 137, 144, 202, 202, 213, 213, 258, 264, 290, 297, 304, 304, 310, 310, 326, 326, 330, 330, 501, 501, 502, 502, 533, 533, 535, 535, 559, 559, 567, 567, 599, 603, 633, 637, 656, 656, 660, 660, 664, 666, 667, 672], "ζ = 1/4*": [11, 11, 26, 29, 29, 67, 69, 69, 78, 78, 104, 110, 138, 143, 204, 204, 211, 211, 259, 263, 291, 296, 305, 305, 309, 309, 327, 327, 329, 329, 501, 501, 502, 502, 534, 534, 535, 535, 560, 560, 566, 566, 599, 602, 633, 636, 657, 657, 660, 660, 664, 666, 667, 671], "ζ = 1/2": [21, 21, 21, 21, 49, 49, 74, 74, 74, 74, 108, 108, 140, 140, 207, 207, 207, 207, 260, 260, 294, 294, 307, 307, 307, 307, 328, 328, 328, 328, 502, 502, 502, 502, 534, 534, 534, 534, 563, 563, 563, 563, 601, 601, 635, 635, 658, 658, 658, 658, 665, 665, 669, 669]}}, "density_of_states": {"bin_width_cm-1": 40, "percent_of_modes": [1, 11, 8, 3, 2, 7, 9, 6, 4, 3, 0, 0, 6, 7, 10, 8, 14, 0]}, "mean_frequency_cm-1": 371, "mean_frequency_by_element_cm-1": {"Ag": 75, "Sb": 230, "Te": 248, "O": 464}, "debye_temperature_of_the_mean_frequency_K": 711, "widest_gap_cm-1": 107, "branch_groups": [{"branches": 18, "range_cm-1": [0, 224], "kinetic_energy_percent": {"Ag": 33, "O": 30, "Sb": 19, "Te": 18}}, {"branches": 12, "range_cm-1": [235, 385], "kinetic_energy_percent": {"O": 69, "Sb": 16, "Te": 15}}, {"branches": 24, "range_cm-1": [492, 684], "kinetic_energy_percent": {"O": 93}}], "zero_point_energy_meV_per_atom": 68.9, "vibrational_free_energy_meV_per_atom": {"50 K": 68, "100 K": 66, "200 K": 55, "298 K": 37, "600 K": -54, "1000 K": -228}, "vibrational_entropy_J_per_K_mol_atoms": {"50 K": 2.5, "100 K": 6.7, "200 K": 14.4, "298 K": 21.0, "600 K": 35.7, "1000 K": 47.8}, "isochoric_heat_capacity_J_per_K_mol_atoms": {"50 K": 4.1, "100 K": 8.1, "200 K": 14.5, "298 K": 18.5, "600 K": 22.9, "1000 K": 24.2}, "isochoric_specific_heat_at_298_K_J_per_g_K": 0.368, "mean_on_site_force_constant_N_per_m": {"Ag": 40, "Sb": 569, "Te": 705, "O": 234}, "rms_displacement_along_one_axis_at_298_K_Å": {"Ag": 0.124, "Sb": 0.082, "Te": 0.08, "O": 0.098}, "rms_displacement_along_one_axis_at_0_K_Å": {"Ag": 0.048, "Sb": 0.033, "Te": 0.032, "O": 0.056}, "rms_displacement_by_axis_at_298_K_Å": {"Ag": {"c": 0.11, "perpendicular to c": 0.131}, "Sb": {"c": 0.101, "perpendicular to c": 0.072}, "Te": {"c": 0.095, "perpendicular to c": 0.071}, "O": {"c": 0.107, "perpendicular to c": 0.094}}}, "ground_state": {"method": "r²SCAN", "program": "dft", "energy_above_hull_meV_per_atom": 0, "magnetic_order": "none"}, "notes_on_the_results": {"notes": ["The zone's boundary is listed only where a wave doubles the cell. The softest mode there has 31% of its kinetic energy on Te, 29% on Sb, 23% on O and 17% on Ag, and moves the atoms mostly perpendicular to c."]}, "run_times": {"this_property": ["r²SCAN single point (18 atoms, 256 k-points): 29 s on 4 vCPUs (AMD EPYC).", "r²SCAN single point, 47 runs: from 24 s (18 atoms, 256 k-points) to 64 s (36 atoms, 128 k-points) on 16 vCPUs (AMD EPYC), summing to 38 min.", "r²SCAN DFPT permittivity and Born charges with their ground state (18 atoms, 196 k-points, further k-points of its own for the field's response): 72 s on 16 vCPUs (AMD EPYC).", "phonopy, phonon spectrum and thermal properties from given force constants (18 atoms): 6 s on 4 vCPUs (AMD EPYC).", "phonopy, phonon density of states from given force constants (18 atoms): 4 s on 4 vCPUs (AMD EPYC).", "phonopy, phonon dispersion from given force constants (18 atoms): 2 s on 4 vCPUs (AMD EPYC).", "Together these used 11 vCPU-hours."]}}